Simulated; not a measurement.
{"material": "CoAl(110) on OsB₂(110) (ruthenium diboride structure)", "family": "metal films on borides", "design": {"metal": "CoAl(110)", "substrate": "OsB2(110)"}, "interface": "CoAl(110) on OsB₂(110) (ruthenium diboride structure)", "metal_structure": "caesium chloride", "model": "A clean film on a clean face, at 0 K. It is strained to a common cell with at least six of its atoms to a layer, and never to a smaller one or a multiple of that, even where the two lattices match, so it usually meets the face at many different sites. The work of adhesion is the work to part them, or twice the metal's surface energy if that is less. The contact angle follows from it by the Young–Dupré equation.", "method": "r²SCAN+rVV10 with PAW at 450 eV, in the DFT code. The learned potential PET-MAD searched for the face's reconstruction and the film's placing, and DFT relaxed the lowest that it found, with the ceramic's lower half held and the film's outer layers rigid. There is no dipole correction. Each material's crystal and surface energy, and an insulator's band edges, were calculated once beforehand, and aren't among this design's timed runs.", "check_against_measurements": {"summary": "The work of adhesion was compared with published wetting, mostly read at second hand (Samsonov 1973, Passerone 2006 and 2007, and others). Nearly all is of liquid drops, whose works were divided by 0.78, the median ratio of the liquids' measured tensions to the calculated surface energies. On 18 pairs, changes were 1.21 J/m² off, against 1.36 for predicting none. All 18 were calculated to wet fully, though 13 were measured at over 90°, perhaps on oxidised faces. Each value is then twice the metal's surface energy, whatever the substrate. With one disputed pair, Cu on TiB₂, the method is no better than predicting no change. The height is unchecked. Those pairs are all on TiB₂, ZrB₂ and HfB₂, so the other borides are unchecked, as are films of Sb, Bi and compounds.", "properties": {"work of adhesion": {"bar": "missed, with an error in a change of 1.21 J/m² where at most 0.45 was allowed, and 55% of signs right where 80% were needed", "least_change_taken_as_resolved": "1.3 J/m²"}}}, "warnings": ["The film is perfectly ordered, and none of its elements is let gather at a face. Its contact angle is only formal."], "caution": "Some of these results are doubtful; see the notes after them.", "work_of_adhesion_J_per_m2": 4.06, "work_to_part_J_per_m2": 4.06, "work_to_part_before_sides_relax_J_per_m2": 4.66, "work_to_part_by_PET_MAD_J_per_m2": 3.48, "given_back_as_sides_relax_J_per_m2": {"film": 0.28, "ceramic": 0.33}, "contact_angle_degrees": 59, "metal_surface_energy_J_per_m2": 2.67, "ceramic_surface_energy_mean_of_both_faces_J_per_m2": 2.48, "first_layer_above_highest_ceramic_atom_angstrom": 1.63, "first_layer_to_nearest_ceramic_atom": {"Al–B": {"least_angstrom": 2.17, "mean_angstrom": 2.32, "film_atoms": 6, "film_atoms_near_the_least": 6, "near_means_within_angstrom": 0.35}, "Al–Os": {"least_angstrom": 2.57, "mean_angstrom": 2.73, "film_atoms": 6, "film_atoms_near_the_least": 5, "near_means_within_angstrom": 0.35}, "Co–B": {"least_angstrom": 1.99, "mean_angstrom": 2.12, "film_atoms": 6, "film_atoms_near_the_least": 6, "near_means_within_angstrom": 0.35}, "Co–Os": {"least_angstrom": 2.58, "mean_angstrom": 2.71, "film_atoms": 6, "film_atoms_near_the_least": 6, "near_means_within_angstrom": 0.35}}, "in_the_top_angstrom_of_a_cell_of_the_bare_face": "4 B and 2 Os", "area_angstrom2": 67.0, "film_principal_strains": [0.0217, -0.0267], "angle_as_laid_between_film_shortest_in_plane_bond_and_face_shortest_repeat_degrees": 34.0, "k_mesh": [4, 3, 1], "crystals": ["OsB₂ is indexed in Pmmn, with a = 2.871 Å, b = 4.674 Å, c = 4.071 Å, as DFT relaxed it. It started from the Crystallography Open Database's entry 1510804, which PET-MAD relaxed first.", "CoAl is indexed in Pm-3m, with a = 2.818 Å, as DFT relaxed it. It started from the Materials Project's entry mp-284, which PET-MAD relaxed first."], "structure_relaxed_by_PET_MAD": {"cell_angstrom": [[-5.485, 4.071, 0.0], [-5.485, -8.143, 0.0], [0.0, 0.0, 27.054]], "elements": ["B", "B", "B", "B", "B", "B", "Os", "Os", "Os", "Os", "Os", "Os", "B", "B", "B", "B", "B", "B", "B", "B", "B", "B", "B", "B", "Os", "Os", "Os", "Os", "Os", "Os", "B", "B", "B", "B", "B", "B", "B", "B", "B", "B", "B", "B", "Os", "Os", "Os", "Os", "Os", "Os", "B", "B", "B", "B", "B", "B", "B", "B", "B", "B", "B", "B", "Os", "Os", "Os", "Os", "Os", "Os", "B", "B", "B", "B", "B", "B", "Al", "Al", "Al", "Al", "Al", "Al", "Co", "Co", "Co", "Co", "Co", "Co", "Al", "Al", "Al", "Al", "Al", "Al", "Co", "Co", "Co", "Co", "Co", "Co", "Al", "Al", "Al", "Al", "Al", "Al", "Co", "Co", "Co", "Co", "Co", "Co", "Al", "Al", "Al", "Al", "Al", "Al", "Co", "Co", "Co", "Co", "Co", "Co"], "positions_angstrom": [[-7.196, -2.596, 5.5], [-7.196, -6.668, 5.5], [-7.196, 1.475, 5.5], [-4.453, -5.548, 5.5], [-4.453, 2.595, 5.5], [-4.453, -1.476, 5.5], [-8.029, -0.624, 5.966], [-8.029, -4.695, 5.966], [-2.544, -0.624, 5.966], [-5.286, -7.52, 5.967], [-5.286, 0.622, 5.967], [-5.286, -3.449, 5.967], [-6.059, -1.456, 6.246], [-6.059, -5.528, 6.246], [-6.059, 2.615, 6.246], [-8.802, -2.616, 6.247], [-3.316, 1.455, 6.247], [-3.316, -2.616, 6.247], [-5.69, -2.594, 7.864], [-5.69, -6.666, 7.864], [-5.69, 1.477, 7.864], [-8.433, -1.477, 7.864], [-8.433, -5.548, 7.864], [-2.948, -1.477, 7.864], [-6.463, -0.621, 8.377], [-6.463, -4.693, 8.377], [-0.978, -0.621, 8.377], [-9.205, -3.449, 8.376], [-3.72, 0.622, 8.376], [-3.72, -3.449, 8.376], [-4.494, -5.542, 8.829], [-4.494, 2.6, 8.829], [-4.494, -1.471, 8.829], [-7.237, -2.6, 8.829], [-7.237, -6.672, 8.829], [-1.752, -2.6, 8.829], [-9.67, -2.595, 10.317], [-4.16, 1.482, 10.342], [-4.151, -2.6, 10.332], [-6.902, -1.468, 10.324], [-6.932, -5.548, 10.329], [-1.411, -1.47, 10.344], [-4.978, -4.698, 10.774], [-4.93, 3.437, 10.854], [-4.926, -0.632, 10.801], [-7.706, -3.44, 10.771], [-2.227, 0.632, 10.844], [-7.669, 0.629, 10.815], [-8.481, -1.48, 11.236], [-8.455, -5.53, 11.347], [-2.963, -1.486, 11.312], [-5.722, -2.581, 11.253], [-5.74, -6.674, 11.279], [-5.706, 1.47, 11.325], [-8.118, -2.591, 12.767], [-2.605, 1.488, 12.858], [-2.599, -2.603, 12.83], [-5.411, -5.549, 12.751], [-5.329, 2.575, 12.874], [-5.366, -1.506, 12.808], [-3.41, -4.684, 13.135], [-8.85, -4.626, 13.373], [-3.368, -0.637, 13.282], [-6.157, -3.489, 13.164], [-6.152, -7.561, 13.227], [-6.101, 0.56, 13.255], [-7.027, -1.516, 13.742], [-6.876, -5.506, 13.925], [-1.416, -1.518, 13.84], [-9.781, -2.532, 13.659], [-4.176, 1.469, 13.866], [-4.209, -2.628, 13.778], [-10.178, -0.289, 15.46], [-13.004, -4.264, 15.574], [-9.258, -3.054, 15.695], [-16.622, -5.784, 15.524], [-12.104, -7.047, 15.687], [-13.91, -1.697, 15.662], [-11.532, -2.349, 15.6], [-14.367, -6.276, 15.582], [-10.747, -5.034, 15.437], [-12.529, 0.238, 15.561], [-13.336, -9.115, 15.565], [-15.344, -3.64, 15.567], [-12.036, -0.987, 17.575], [-14.818, -5.036, 17.577], [-11.135, -3.705, 17.573], [-7.468, -2.343, 17.56], [-13.891, -7.752, 17.565], [-10.248, -6.39, 17.572], [-9.762, -1.647, 17.572], [-12.525, -5.69, 17.586], [-8.84, -4.386, 17.611], [-16.163, -7.099, 17.544], [-11.606, -8.452, 17.584], [-13.438, -3.014, 17.59], [-10.228, -0.298, 19.561], [-12.97, -4.369, 19.561], [-9.314, -3.012, 19.561], [-16.627, -5.726, 19.561], [-12.056, -7.084, 19.561], [-13.885, -1.655, 19.561], [-11.599, -2.334, 19.561], [-14.342, -6.405, 19.561], [-10.685, -5.048, 19.561], [-12.513, 0.381, 19.561], [-13.428, -9.119, 19.561], [-15.256, -3.691, 19.561], [-12.056, -0.976, 21.554], [-14.799, -5.048, 21.554], [-11.142, -3.691, 21.554], [-7.485, -2.334, 21.554], [-13.885, -7.762, 21.554], [-10.228, -6.405, 21.554], [-9.771, -1.655, 21.554], [-12.513, -5.726, 21.554], [-8.857, -4.369, 21.554], [-16.17, -7.084, 21.554], [-11.599, -8.441, 21.554], [-13.428, -3.012, 21.554]]}, "structure_relaxed_by_DFT": {"cell_angstrom": [[-5.485, 4.071, 0.0], [-5.485, -8.143, 0.0], [0.0, 0.0, 27.054]], "elements": ["B", "B", "B", "B", "B", "B", "Os", "Os", "Os", "Os", "Os", "Os", "B", "B", "B", "B", "B", "B", "B", "B", "B", "B", "B", "B", "Os", "Os", "Os", "Os", "Os", "Os", "B", "B", "B", "B", "B", "B", "B", "B", "B", "B", "B", "B", "Os", "Os", "Os", "Os", "Os", "Os", "B", "B", "B", "B", "B", "B", "B", "B", "B", "B", "B", "B", "Os", "Os", "Os", "Os", "Os", "Os", "B", "B", "B", "B", "B", "B", "Al", "Al", "Al", "Al", "Al", "Al", "Co", "Co", "Co", "Co", "Co", "Co", "Al", "Al", "Al", "Al", "Al", "Al", "Co", "Co", "Co", "Co", "Co", "Co", "Al", "Al", "Al", "Al", "Al", "Al", "Co", "Co", "Co", "Co", "Co", "Co", "Al", "Al", "Al", "Al", "Al", "Al", "Co", "Co", "Co", "Co", "Co", "Co"], "positions_angstrom": [[-7.196, -2.596, 5.5], [-7.196, -6.668, 5.5], [-7.196, 1.475, 5.5], [-4.453, -5.548, 5.5], [-4.453, 2.595, 5.5], [-4.453, -1.476, 5.5], [-8.029, -0.624, 5.966], [-8.029, -4.695, 5.966], [-2.544, -0.624, 5.966], [-5.286, -7.52, 5.967], [-5.286, 0.622, 5.967], [-5.286, -3.449, 5.967], [-6.059, -1.456, 6.246], [-6.059, -5.528, 6.246], [-6.059, 2.615, 6.246], [-8.802, -2.616, 6.247], [-3.316, 1.455, 6.247], [-3.316, -2.616, 6.247], [-5.69, -2.594, 7.864], [-5.69, -6.666, 7.864], [-5.69, 1.477, 7.864], [-8.433, -1.477, 7.864], [-8.433, -5.548, 7.864], [-2.948, -1.477, 7.864], [-6.463, -0.621, 8.377], [-6.463, -4.693, 8.377], [-0.978, -0.621, 8.377], [-9.205, -3.449, 8.376], [-3.72, 0.622, 8.376], [-3.72, -3.449, 8.376], [-4.494, -5.542, 8.829], [-4.494, 2.6, 8.829], [-4.494, -1.471, 8.829], [-7.237, -2.6, 8.829], [-7.237, -6.672, 8.829], [-1.752, -2.6, 8.829], [-9.671, -2.578, 10.306], [-4.165, 1.496, 10.326], [-4.158, -2.586, 10.315], [-6.909, -1.472, 10.309], [-6.941, -5.554, 10.32], [-1.42, -1.471, 10.326], [-4.982, -4.687, 10.781], [-4.926, 3.462, 10.835], [-4.932, -0.612, 10.782], [-7.707, -3.435, 10.768], [-2.225, 0.633, 10.836], [-7.673, 0.628, 10.799], [-8.469, -1.478, 11.24], [-8.46, -5.527, 11.338], [-2.961, -1.482, 11.297], [-5.711, -2.562, 11.255], [-5.734, -6.662, 11.277], [-5.704, 1.49, 11.297], [-8.12, -2.586, 12.777], [-2.617, 1.494, 12.86], [-2.604, -2.588, 12.834], [-5.404, -5.538, 12.768], [-5.328, 2.595, 12.867], [-5.374, -1.494, 12.813], [-3.38, -4.65, 13.109], [-8.855, -4.628, 13.359], [-3.363, -0.624, 13.256], [-6.157, -3.482, 13.139], [-6.157, -7.547, 13.192], [-6.099, 0.584, 13.187], [-7.019, -1.481, 13.734], [-6.87, -5.483, 13.931], [-1.404, -1.512, 13.814], [-9.764, -2.509, 13.669], [-4.197, 1.477, 13.864], [-4.222, -2.618, 13.765], [-10.207, -0.328, 15.441], [-13.034, -4.312, 15.559], [-9.297, -3.118, 15.7], [-16.672, -5.837, 15.537], [-12.15, -7.121, 15.651], [-13.939, -1.752, 15.641], [-11.543, -2.398, 15.567], [-14.404, -6.32, 15.564], [-10.787, -5.093, 15.418], [-12.566, 0.164, 15.515], [-13.4, -9.199, 15.567], [-15.381, -3.676, 15.523], [-12.061, -1.04, 17.549], [-14.845, -5.076, 17.555], [-11.164, -3.748, 17.553], [-7.5, -2.399, 17.546], [-13.919, -7.798, 17.534], [-10.282, -6.447, 17.545], [-9.791, -1.687, 17.553], [-12.552, -5.738, 17.548], [-8.87, -4.446, 17.581], [-16.195, -7.147, 17.526], [-11.636, -8.505, 17.555], [-13.466, -3.06, 17.565], [-10.252, -0.343, 19.541], [-12.994, -4.414, 19.541], [-9.338, -3.057, 19.541], [-16.651, -5.771, 19.541], [-12.08, -7.128, 19.541], [-13.909, -1.7, 19.541], [-11.623, -2.378, 19.541], [-14.366, -6.45, 19.541], [-10.709, -5.092, 19.541], [-12.537, 0.336, 19.541], [-13.452, -9.164, 19.541], [-15.28, -3.735, 19.541], [-12.08, -1.021, 21.534], [-14.823, -5.092, 21.534], [-11.166, -3.735, 21.534], [-7.509, -2.378, 21.534], [-13.909, -7.807, 21.534], [-10.252, -6.45, 21.534], [-9.795, -1.7, 21.534], [-12.537, -5.771, 21.534], [-8.881, -4.414, 21.534], [-16.194, -7.128, 21.534], [-11.623, -8.485, 21.534], [-13.452, -3.057, 21.534]]}, "notes_on_the_results": {"warnings": ["The ceramic's top, from which the height is taken, is at its highest B, and 0.28 Å above the bare face's. Of the atoms in its outer 1 Å, 4 of 12 B have risen by 0.11 to 0.28 Å, 1 of 6 Os has risen by 0.17 Å and 2 of 12 B have sunk by 0.13 Å. The rest have kept their heights within 0.1 Å."]}, "run_times": ["search of a film's placings with PET-MAD (120 atoms): 78 s on 16 vCPUs (AMD EPYC).", "r²SCAN+rVV10 relaxation of a slab, 5 runs (48 to 120 atoms): 40 to 259 s each on 16 vCPUs (AMD EPYC, Intel Xeon)."]}